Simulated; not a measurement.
{"formula": "PbSe", "space_group": "Fm-3m", "property": "the band gap in the modified Becke–Johnson potential, a semilocal stand-in for a hybrid", "method": {"name": "the mBJ potential, starting from the crystal as relaxed in r²SCAN+rVV10", "program": "VASP 6.6.1", "run_in": "mBJ", "in_general": "Tran and Blaha's potential (2009) is made for gaps. It is self-consistent on the ground state's structure and magnetic order, without spin–orbit coupling. In our tests against measured gaps, it erred by 0.2 eV without bias for 29 common s–p semiconductors, where r²SCAN was 0.55 too low. mBJ averaged 0.7 too low for wide-gap insulators, 0.4 for empty d shells and 1.3 for copper(I). Open d shells can be far off. VASP gives the potential and its levels, and our own scripts find the band edges.", "caveats": ["The authors of mBJ fitted its two parameters to the measured band gaps of 23 solids, and this crystal may have been among them."]}, "structure": {"cell": {"a": 6.14}, "sites": [["Pb", "4a", 0, 0, 0], ["Se", "4b", 0.5, 0.5, 0.5]], "relaxed_in": "r²SCAN+rVV10", "starting_structure": "a measured one from the Crystallography Open Database"}, "values": {"band_gap_in_mBJ_in_eV": 0.86, "excess_of_the_least_direct_gap_over_the_band_gap_in_mBJ_in_eV": 0}, "notes_on_the_results": {"notes": ["Band gap in mBJ, by VASP, on the structure that r²SCAN+rVV10 gave: 0.86 eV, direct, at L.", "The potential's strength c, which follows from the cell's mean of |∇ρ|/ρ, is 1.24. Becke and Johnson's own potential has c = 1.", "Band gap in r²SCAN+rVV10 itself, by our DFT code in the ground state: 0.57 eV, direct, at L."]}, "run_times": {"this_calculation": ["VASP, mBJ ground state and band-edge search (2 atoms, 7×7×7 k-mesh): 54 s on 16 vCPUs (AMD EPYC)."]}}